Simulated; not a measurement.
{"formula": "Sr5BiNi2O10", "space_group": "I4/mmm", "property": "magnetic ground state among collinear orders", "method": {"name": "r²SCAN", "program": "dft", "known_error": "On oxides and halides that come out as metals without a U in our tests, it told rightly whether a magnet has a net moment or is an antiferromagnet in 25 of 44, and gave moments to 32 of 38 that have no magnetic order. Its competing phases and elements may have used any of our builds. Put on one zero, their energies agreed within 0.13 meV per atom in nine of ten, but about one magnetic run in fifty ended in another state."}, "notes": ["The moments are spins alone, and a site's is that within a sphere whose radius is about 0.4 of its atom's shortest bond.", "A label such as O2 counts that element's sites, in the structure's order.", "The values with spin–orbit coupling rest on a further run, with no atom moved and the spins started along c. All the others leave it out.", "The polarisation is averaged over about 0.1 eV.", "Without a U, r²SCAN can turn an insulating oxide or halide with moments into a metal.", "r²SCAN can give a metal moments that are too large, or that the real one lacks, and can choose the wrong order."], "caution": "Some of these results are doubtful; see the notes after them.", "values": {"magnetic_order": "ferromagnetic", "kind_of_order_is_decided_in_this_method": true, "net_moment_μB_per_formula_unit": 1.0, "magnetisation_T": 0.047, "site_moments_μB": {"Ni": 0.66, "O2": -0.04, "O3": -0.04, "O4": -0.05}, "spin_polarisation_at_fermi_level_percent": 100, "whole_band_gap_of_the_insulating_spin_eV": 0.46, "with_spin_orbit": {"sizes_of_spin_moments_μB": {"Ni": 0.66}, "net_spin_moment_μB_per_formula_unit": 1.0}, "without_it_on_the_same_k_points": {"sizes_of_spin_moments_μB": {"Ni": 0.66}, "net_spin_moment_μB_per_formula_unit": 1.0}, "list_of_orders": [{"order": "parallel spins", "energy_meV_per_magnetic_atom": 0}, {"order": "spins opposed in none of the Ni–Ni pairs at 3.76 Å and all at 8.64 Å", "energy_meV_per_magnetic_atom": 4.1}, {"order": "spins opposed in half of the Ni–Ni pairs at 3.76 Å and none at 8.64 Å (0.4 μB on Ni)", "energy_meV_per_magnetic_atom": 46}, {"order": "spins opposed in 1/4 of the Ni–Ni pairs at 3.76 Å and none at 8.64 Å (0.5 μB on Ni)", "energy_meV_per_magnetic_atom": 47}]}, "structure": {"cell": {"a": 5.321, "c": 17.403}, "sites": [["Sr", "2a", 0, 0, 0], ["Sr", "8g", 0, 0.5, 0.1513], ["Bi", "2b", 0, 0, 0.5], ["Ni", "4e", 0, 0, 0.2482], ["O", "4c", 0, 0.5, 0], ["O", "4e", 0, 0, 0.1382], ["O", "4e", 0, 0, 0.3706], ["O", "8f", 0.25, 0.25, 0.25]], "relaxed_in": "r²SCAN", "starting_structure": "a calculated one from the Materials Project"}, "ground_state": {"method": "r²SCAN", "program": "dft", "energy_above_hull_meV_per_atom": 49}, "notes_on_the_results": {"notes": ["By their coarse meshes of k-points, the list's energies can be several meV off.", "The pairs that O bridges at over 140° are Ni–O–Ni at 3.76 Å (180°).", "This is the lowest state found from 14 collinear starts. The list's distances and energies, per Ni, are from rougher runs with fewer k-points, on the structure relaxed from parallel spins. With the full k-points, and relaxed only where that promised a gain, the best other state lies 4.3 meV per Ni higher. The list leaves out further states, from +51 up.", "It is a half-metal, with its gap in the minority spin."]}}